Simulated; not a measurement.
{"fragment": "Ti(CH2)", "formula": "TiCH2", "face": "TiSi(210)", "about": "Part of a network of reactions for the thermal atomic layer deposition of TiSi on itself. The slab was cut from the crystal at rev-vdW-DF2's lattice (a = 6.520, b = 3.632, c = 4.994 Å), and is 8.2 Å thick, with its lowest 56% of atoms held and Si outermost. In rev-vdW-DF2 it had the lowest surface energy of 38 endings of 9 low-index faces that aren't polar, each in its smallest cell, at chemical potentials midway between those of the film's equilibria with its two neighbouring solids. In rev-vdW-DF2's tests of this slab with Cl, CO and an adatom, a finer k-mesh than the energies' moved an energy of adsorption by up to 0.005 eV (0.3%), a wider cell (where the site was the same) by 0.006 eV (0.4%), and more held layers by 0.03 eV (1.6%), where the percentages are of those energies' mean size.", "method": "Plane-wave PAW DFT. rev-vdW-DF2 made the structures and vibrations, from starts that learned potentials proposed, and r²SCAN+rVV10, optB88-vdW and RPBE are single points on those structures. optB88-vdW is close kin to rev-vdW-DF2, so their agreement shows little, and RPBE has no dispersion, so it binds large fragments too weakly. A star marks what is adsorbed. Each fragment is alone in its cell on a clean face, where a film that grows is crowded and rough. Energies are electronic, with no zero-point energy unless they say so. The slab is Ti32Si32, with its lowest 36 atoms held, in a cell of 0.97 nm² by 25 Å, with a dipole correction. Its k-mesh is 2×2 shifted for structures and 3×3 shifted for energies, which are extrapolated from a Gaussian smearing of 0.2 eV. Each energy had a search for lower electronic states. rev-vdW-DF2's also tested for a magnet, and the other methods have spin only where it found one. Free molecules and solids were relaxed in rev-vdW-DF2 too, in cells and meshes of their own, and each method has one cutoff for them and the slab. Atoms count as bonded within 1.22 times the sum of their covalent radii plus 0.1 Å, and hollows of different stacking aren't told apart. Wavenumbers are with the slab held still, so by the reduced mass the stretch of a bond to one of its atoms is too low, by up to about half where that atom is much the lighter.", "search": "The learned potential PET-MAD relaxed 40 starts, which were made by docking it at random sites. It then tried 16 changes to the lowest. Another learned potential relaxed 96 more starts. DFT relaxed 5 of the proposed structures.", "known_errors": ["Against 9 binding energies of H, O and small molecules on Ru, Rh and Ir, derived from measurements, the mean absolute error was 0.33 eV (29% of the mean size) in rev-vdW-DF2, 0.49 (43%) in r²SCAN+rVV10, 0.33 (29%) in optB88-vdW and 0.29 (25%) in RPBE. In rev-vdW-DF2, all of them were too strong. RPBE's error is mostly that of NH₃ and two alkanes, which it binds too weakly or not at all. In rev-vdW-DF2, 7 differences between them of over 0.2 eV (0.61 on average) were 25% off, and 100% had the right sign. So rev-vdW-DF2 missed our pass mark (0.2 eV and 25%, with differences under 50% off and 85% right in sign). Trends between faces are barely tested. No measured case had a halogen, a precursor or a large ligand, or was on Mo or a compound.", "In all 26 whole reactions that were checked against tabulated enthalpies (of metal halides, carbonyls and RuO₄), all four methods put the way from the gaseous precursor to the film too far uphill, by a mean 1.6 to 1.9 eV a molecule (47% to 57% of the mean size). Their spread doesn't show this error, and how it's shared among the steps is unknown.", "A random 75 early fragments were searched again, about three times as hard and from another seed. In rev-vdW-DF2 that found a state over 0.1 eV lower (3% of a mean formation energy) in 6 of them, by at most 0.8 eV. The larger ones among them had had about 50 to 65 starts on PET-MAD, where later ones have 112."], "formation_energy_eV": {"reaction": "Ti(solid) + CH4(g) → Ti(CH2)* + H2(g)", "rev-vdW-DF2": 1.4, "r²SCAN+rVV10": 1.41, "optB88-vdW": 1.44, "RPBE": 1.91, "range": "0.51 eV, 33% of their mean size (0.04 eV without RPBE)", "signs": "agree"}, "in_rev-vdW-DF2": {"bonded": "Ti to 3 Si and 2 Ti; C to 1 Si and 2 Ti; H to 1 Ti", "bonds_to_the_slab_Å": {"Ti1–Si(s)": [2.53, 2.76, 3.12], "Ti1–Ti(s)": [2.58, 2.67], "C2–Si(s)": [2.03], "C2–Ti(s)": [2.34, 2.41], "H4–Ti(s)": [2.13]}, "own_bonds_Å": {"Ti1–C2": 2.21, "C2–H3": 1.11, "C2–H4": 1.14}, "bader_charge_e": -0.23, "bader_charges_e": {"Ti1": 0.96, "C2": -1.15, "H3": 0.04, "H4": -0.08}, "work_function_eV": {"clean": 4.59, "with_it": 3.71}, "d_band_centre_of_the_bonded_atoms_when_clean_eV": 1.03, "moment_of_the_cell_μB": 0.43, "largest_move_of_a_slab_atom_Å": 0.27, "wavenumbers_cm-1": "117 149 248 269 377 408 514 699 732 1347 2538 2916", "poses_and_their_eV_above_it_on_the_structures_mesh": [["Ti to 3 Si and 2 Ti; C to 1 Si and 2 Ti; H to 1 Ti", 0.0], ["Ti to 2 Si and 4 Ti; C to 1 Si and 2 Ti; H to 1 Ti", 0.1], ["Ti to 3 Si and 2 Ti; C to 1 Si and 1 Ti", 0.2], ["Ti to 2 Si and 2 Ti; C to 1 Si and 1 Ti", 0.22], ["Ti to 2 Si and 3 Ti; C to 1 Ti", 0.35]], "structure_Å": "Ti1 0.00 0.00 1.21; C2 1.81 -1.27 1.13; H3 2.43 -0.95 1.98; H4 1.19 -2.13 1.58; Si(s) -0.76 -1.14 -0.91; Ti(s) 1.58 -0.01 -0.83; Ti(s) -1.38 1.47 -0.54; Si(s) 0.92 2.35 0.08; Si(s) -2.87 -0.59 0.11; Ti(s) 0.94 -2.93 -0.39; Si(s) 3.32 -2.04 0.02"}, "run_times": ["a search for a fragment's poses with the learned potential PET-MAD (68 atoms): 150 s on 16 vCPUs (AMD EPYC).", "relaxations with a learned potential, and not DFT (68 atoms): 11 s on one shared H100.", "rev-vdW-DF2 relaxation of a slab, 6 runs (64 to 68 atoms): 52 to 345 s each on 16 vCPUs (AMD EPYC, Intel Xeon).", "rev-vdW-DF2 single point on a slab, with a search for lower electronic states, 4 runs (64 to 68 atoms): 60 to 368 s each on 16 vCPUs (AMD EPYC, Intel Xeon).", "r²SCAN+rVV10 single point on a slab, with a search for lower electronic states, 2 runs (64 to 68 atoms): 346 to 389 s each on 16 vCPUs (AMD EPYC, Intel Xeon).", "optB88-vdW single point on a slab, with a search for lower electronic states, 2 runs (64 to 68 atoms): 72 to 506 s each on 16 vCPUs (Intel Xeon).", "RPBE single point on a slab, with a search for lower electronic states, 2 runs (64 to 68 atoms): 32 to 531 s each on 16 vCPUs (Intel Xeon).", "rev-vdW-DF2 force constants of an adsorbate by finite differences in the DFT code (68 atoms): 936 s on 16 vCPUs (Intel Xeon)."]}